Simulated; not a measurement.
{"material": "amorphous SiO₂/largely crystalline HfO₂ with an oxide layer of 75% Mo and 25% Ba", "family": "dipole layers between amorphous silica and largely crystalline hafnia", "design": {"dopant": "Mo", "codopant": "Ba", "share": 25}, "added_cations_1e14_per_cm2": {"Ba": 1.81, "Mo": 5.44}, "method": "Learned potentials made this structure. NEP89 quenched the two films, and PET-MAD relaxed them, and then, with every mass set to 25 u, melted the middle of the stack at 5000 K, held it at 3200 K for 4.5 ps, cooled it to 1400 K in 9 ps and then to 100 K, and relaxed it. r²SCAN at 500 eV (PAW, Γ point, dipole correction) then relaxed it for up to 12 steps, towards 0.12 eV/Å. Atoms tagged 0 stayed where the potentials put them, and those tagged 2 moved as one body. The undoped stacks' and crystalline oxides' values were calculated beforehand in the DFT code, with the same PAW files. A threshold shift is the vacuum step of a blank, which is the same stack with a layer of HfO₂, less this stack's.", "check_against_measurements": "This method missed its check: for six elements, differences between mean shifts were 0.32 V off, where 0.25 was allowed and predicting no change gives 0.44. That supports a large change's direction, and not its size. The other quantities are unchecked. No measured shift was compared for Ba. No measured shift was compared for Mo.", "limits": "There is no silicon channel, gate metal or fixed charge, and the layer was put at the interface by hand. The potentials have no explicit long-range electrostatics. PET-MAD's energies favour large dipoles more than r²SCAN's do, so it probably exaggerates differences between layers. The slab's free faces can set its gap. The melt's height is fixed by an assumed volume for each oxide, which the added thickness mostly repeats.", "note": "This is one small glass. Its step scatters from glass to glass by 0.6 to 1.2 V, depending on the layer, so only the mean of many is a prediction. A state's shares are as the DFT code divides it among the atoms, and another division would give other shares.", "zero_of_the_shifts": "The blank only adds HfO₂ to HfO₂, which should shift nothing, yet its vacuum step lies 0.26 ± 0.05 V from that of the stack with no layer, for an unknown cause. So the zero of these shifts is unsure by about that much, and those from the blank were mostly more negative than the measured ones.", "threshold_shift_of_all_cells_V": {"mean": -0.727, "standard_error": 0.089, "cells": 125, "mean_from_the_stack_with_no_layer": -0.458}, "r2SCAN": {"vacuum_step_hafnia_less_silica_eV": -0.46, "slab_gap_eV": 1.993, "highest_filled_state_shares": {"O": 0.95, "Si": 0.0, "Hf": 0.05, "Mo": 0.0, "Ba": 0.0}, "lowest_empty_state_shares": {"O": 0.34, "Si": 0.0, "Hf": 0.02, "Mo": 0.64, "Ba": 0.0}, "threshold_shift_V": -0.807, "largest_force_left_eV_per_angstrom": 0.295, "dopants": {"Ba": {"effective_coordination_number": 5.17, "oxygen_bond_angstrom": 2.702, "share_of_its_oxygens_on_Si": 0.36, "share_of_its_oxygens_on_Hf": 0.18}, "Mo": {"effective_coordination_number": 3.97, "oxygen_bond_angstrom": 1.793, "share_of_its_oxygens_on_Si": 0.09, "share_of_its_oxygens_on_Hf": 0.36}}, "Si_O_Si_bridges": 46, "oxygens_on_one_Si": 4, "O_O_bonds": 0}, "structure_from_the_learned_potentials": {"cell_angstrom": [10.5, 10.5, 31.0], "elements": "O O Si O O O O O O Si Si O Si Si Si O O O Si O O O Si O O O Si Si O O Si O O O Si O Si O O Si O O O O O Si O Si O Si Si O O Si Si Si O O O O O Si O O O O Si Si O O O O Hf O O Hf Hf O O Hf O O O Hf O O O O O O O O O Hf O O O Hf Hf O O Hf O Hf O O Hf O Hf O Hf O O O Hf O Hf Hf O O O O O Hf Hf O Hf Hf Hf Hf O O O O O O Hf O O O O Hf O O O O Mo O O Ba O O O O Mo Mo O O O O Mo O Mo O O O O Mo Ba O O O", "tags": "0111101110000010111110111110000101101110001000100110001101101110110101012112212111112221121122221122211112222121211112222211211211111122112222221111111111111111111111111111", "positions_angstrom": [[4.499, 5.243, 8.254], [1.823, 2.639, 10.079], [5.033, 4.323, 12.317], [8.184, 6.637, 13.924], [3.102, 8.776, 12.257], [5.368, 9.921, 8.083], [6.356, 4.967, 12.938], [9.003, 0.305, 10.506], [10.404, 5.929, 10.415], [0.792, 3.009, 8.904], [7.914, 2.068, 6.63], [8.447, 5.785, 8.763], [2.76, 0.124, 5.889], [0.438, 2.083, 6.119], [8.936, 6.536, 10.106], [2.792, 8.955, 5.476], [1.841, 5.607, 12.088], [9.07, 8.172, 10.11], [1.413, 6.375, 10.719], [7.871, 6.135, 11.241], [0.1, 9.351, 12.086], [0.823, 3.657, 5.734], [4.234, 8.605, 11.062], [5.955, 1.136, 10.081], [8.102, 9.081, 12.388], [6.658, 0.709, 12.622], [1.494, 1.918, 11.522], [3.788, 9.513, 8.277], [1.086, 4.467, 8.185], [6.609, 2.054, 5.624], [2.963, 7.455, 6.307], [4.562, 7.195, 10.334], [4.731, 3.863, 5.999], [5.318, 2.715, 12.188], [4.076, 5.773, 9.722], [4.02, 1.155, 5.471], [2.237, 4.412, 13.113], [1.499, 7.995, 10.592], [5.632, 9.048, 11.674], [8.201, 5.135, 7.306], [9.337, 1.757, 5.876], [6.716, 5.608, 6.737], [9.794, 2.838, 9.556], [8.079, 3.522, 7.334], [2.84, 0.066, 7.508], [6.01, 0.874, 8.499], [4.631, 4.717, 10.816], [5.057, 2.26, 6.157], [9.622, 5.495, 6.536], [9.249, 1.913, 10.769], [6.446, 1.797, 11.461], [3.342, 8.028, 7.784], [1.396, 0.926, 5.429], [5.08, 5.308, 6.724], [1.656, 9.286, 11.62], [7.842, 5.588, 12.762], [7.493, 1.018, 7.82], [1.976, 0.386, 11.403], [3.848, 4.563, 13.411], [1.676, 6.366, 6.323], [2.481, 5.82, 9.664], [6.637, 9.574, 12.828], [7.834, 2.577, 11.21], [4.261, 6.503, 5.926], [3.648, 9.572, 9.884], [9.132, 4.596, 13.033], [0.707, 5.04, 6.673], [9.203, 9.346, 11.248], [0.707, 1.94, 7.701], [2.248, 2.85, 12.602], [5.08, 1.998, 7.77], [6.138, 9.386, 14.314], [9.052, 4.669, 24.032], [5.554, 10.196, 21.878], [1.579, 3.35, 17.965], [3.801, 2.082, 25.137], [7.301, 2.083, 25.139], [3.783, 10.218, 19.958], [5.55, 6.031, 25.512], [2.147, 8.903, 20.366], [2.056, 10.241, 21.93], [5.584, 7.461, 21.747], [9.178, 7.425, 21.439], [8.91, 8.925, 20.11], [0.297, 8.805, 23.756], [9.053, 3.227, 25.561], [3.8, 8.804, 23.753], [0.281, 7.172, 14.009], [3.861, 7.735, 19.938], [3.804, 6.083, 23.554], [10.164, 2.188, 15.959], [2.11, 4.909, 21.847], [7.295, 8.803, 23.754], [9.045, 9.917, 24.039], [7.298, 6.085, 23.554], [9.046, 0.783, 25.512], [9.311, 8.239, 18.086], [0.361, 6.206, 21.405], [5.548, 9.921, 24.042], [7.305, 3.554, 23.746], [2.05, 3.224, 25.555], [0.21, 0.956, 21.418], [3.838, 2.496, 19.859], [5.554, 3.626, 20.208], [9.037, 4.954, 21.898], [0.301, 6.085, 23.552], [5.553, 4.671, 24.03], [5.549, 0.786, 25.518], [0.297, 7.328, 25.142], [8.998, 10.16, 21.886], [3.799, 7.329, 25.142], [2.053, 7.437, 21.762], [9.045, 8.473, 25.566], [5.563, 4.934, 21.857], [8.934, 3.649, 20.269], [3.834, 4.995, 19.904], [7.308, 6.327, 21.402], [0.299, 2.081, 25.136], [2.048, 6.029, 25.508], [3.803, 3.553, 23.744], [2.049, 0.782, 25.509], [0.297, 0.834, 23.553], [7.328, 10.204, 19.941], [7.279, 1.071, 21.454], [7.295, 7.328, 25.143], [7.273, 2.446, 19.958], [2.221, 3.774, 20.084], [2.048, 9.916, 24.037], [5.576, 8.912, 20.256], [3.859, 6.337, 21.444], [9.517, 5.613, 15.964], [5.512, 2.206, 21.705], [1.864, 2.2, 21.336], [1.045, 6.38, 17.165], [3.806, 0.834, 23.555], [2.048, 8.472, 25.565], [3.766, 1.119, 21.395], [0.288, 9.935, 20.052], [7.296, 0.834, 23.556], [0.301, 3.554, 23.742], [5.546, 8.476, 25.571], [2.052, 4.668, 24.03], [9.049, 6.031, 25.51], [5.551, 3.229, 25.557], [1.154, 0.451, 14.308], [7.321, 4.944, 19.921], [0.123, 2.412, 17.723], [5.533, 9.083, 18.08], [4.004, 7.871, 16.181], [5.006, 1.301, 14.658], [0.602, 8.97, 16.22], [10.415, 1.983, 11.887], [0.721, 7.428, 19.642], [2.216, 8.865, 18.207], [7.189, 3.769, 17.092], [10.088, 5.663, 14.352], [9.08, 2.218, 21.73], [0.292, 4.68, 20.016], [7.017, 2.657, 15.775], [0.659, 0.686, 17.536], [0.096, 0.209, 15.614], [7.223, 7.704, 19.878], [3.9, 9.099, 17.338], [6.93, 5.344, 16.479], [3.71, 0.095, 16.479], [9.004, 10.293, 15.136], [10.25, 2.048, 19.526], [0.59, 7.875, 17.753], [7.396, 7.918, 16.017], [5.747, 3.493, 18.066], [1.189, 4.556, 14.331], [8.922, 3.504, 17.95]]}, "structure_after_r2SCAN": {"cell_angstrom": [10.5, 10.5, 31.0], "elements": "O O Si O O O O O O Si Si O Si Si Si O O O Si O O O Si O O O Si Si O O Si O O O Si O Si O O Si O O O O O Si O Si O Si Si O O Si Si Si O O O O O Si O O O O Si Si O O O O Hf O O Hf Hf O O Hf O O O Hf O O O O O O O O O Hf O O O Hf Hf O O Hf O Hf O O Hf O Hf O Hf O O O Hf O Hf Hf O O O O O Hf Hf O Hf Hf Hf Hf O O O O O O Hf O O O O Hf O O O O Mo O O Ba O O O O Mo Mo O O O O Mo O Mo O O O O Mo Ba O O O", "tags": "0111101110000010111110111110000101101110001000100110001101101110110101012112212111112221121122221122211112222121211112222211211211111122112222221111111111111111111111111111", "positions_angstrom": [[4.499, 5.243, 8.254], [1.848, 2.587, 10.033], [5.145, 4.259, 12.3], [8.283, 6.349, 14.12], [3.106, 8.712, 12.256], [5.368, 9.921, 8.083], [6.501, 4.81, 12.946], [9.068, 0.252, 10.541], [10.462, 5.883, 10.353], [0.792, 3.009, 8.904], [7.914, 2.068, 6.63], [8.447, 5.785, 8.763], [2.76, 0.124, 5.889], [0.438, 2.083, 6.119], [8.984, 6.491, 10.119], [2.792, 8.955, 5.476], [1.754, 5.652, 12.2], [9.1, 8.126, 10.115], [1.449, 6.331, 10.748], [8.017, 6.091, 11.344], [0.149, 9.24, 12.105], [0.823, 3.657, 5.734], [4.269, 8.567, 11.092], [5.975, 1.094, 10.091], [8.147, 9.003, 12.4], [6.704, 0.64, 12.642], [1.547, 1.889, 11.492], [3.788, 9.513, 8.277], [1.086, 4.467, 8.185], [6.609, 2.054, 5.624], [2.963, 7.455, 6.307], [4.592, 7.165, 10.342], [4.731, 3.863, 5.999], [5.346, 2.639, 12.224], [4.156, 5.718, 9.758], [4.02, 1.155, 5.471], [2.312, 4.397, 13.087], [1.547, 7.945, 10.546], [5.638, 8.966, 11.801], [8.201, 5.135, 7.306], [9.337, 1.757, 5.876], [6.716, 5.608, 6.737], [9.806, 2.808, 9.577], [8.079, 3.522, 7.334], [2.84, 0.066, 7.508], [6.01, 0.874, 8.499], [4.856, 4.674, 10.775], [5.057, 2.26, 6.157], [9.622, 5.495, 6.536], [9.293, 1.867, 10.796], [6.469, 1.729, 11.486], [3.342, 8.028, 7.784], [1.396, 0.926, 5.429], [5.08, 5.308, 6.724], [1.691, 9.233, 11.594], [7.994, 5.438, 12.829], [7.493, 1.018, 7.82], [1.98, 0.337, 11.373], [3.921, 4.624, 13.307], [1.676, 6.366, 6.323], [2.56, 5.661, 9.81], [6.702, 9.513, 12.892], [7.867, 2.501, 11.245], [4.261, 6.503, 5.926], [3.698, 9.537, 9.898], [9.317, 4.476, 13.025], [0.707, 5.04, 6.673], [9.249, 9.285, 11.267], [0.707, 1.94, 7.701], [2.322, 2.865, 12.512], [5.08, 1.998, 7.77], [6.392, 9.379, 14.433], [9.638, 4.348, 24.333], [6.111, 9.879, 22.164], [2.163, 3.126, 18.256], [4.386, 1.761, 25.438], [7.886, 1.762, 25.44], [4.348, 9.915, 20.194], [6.135, 5.71, 25.813], [2.713, 8.588, 20.618], [2.653, 9.904, 22.211], [6.161, 7.145, 22.042], [9.766, 7.119, 21.767], [9.495, 8.632, 20.442], [0.882, 8.485, 24.057], [9.639, 2.906, 25.862], [4.386, 8.484, 24.054], [0.207, 6.952, 14.65], [4.43, 7.427, 20.257], [4.39, 5.762, 23.855], [10.621, 1.988, 16.27], [2.705, 4.587, 22.145], [7.88, 8.483, 24.055], [9.631, 9.597, 24.34], [7.884, 5.764, 23.855], [9.632, 0.462, 25.812], [9.774, 8.2, 18.331], [0.929, 5.904, 21.706], [6.134, 9.6, 24.343], [7.891, 3.234, 24.046], [2.635, 2.904, 25.856], [0.811, 0.654, 21.736], [4.431, 2.184, 20.139], [6.147, 3.311, 20.491], [9.619, 4.643, 22.204], [0.887, 5.765, 23.853], [6.139, 4.35, 24.331], [6.135, 0.465, 25.819], [0.883, 7.007, 25.443], [9.592, 9.846, 22.189], [4.385, 7.008, 25.443], [2.596, 7.115, 22.005], [9.63, 8.152, 25.867], [6.147, 4.614, 22.148], [9.514, 3.363, 20.574], [4.415, 4.683, 20.191], [7.892, 6.021, 21.716], [0.885, 1.761, 25.437], [2.634, 5.708, 25.809], [4.389, 3.232, 24.045], [2.634, 0.462, 25.81], [0.882, 0.513, 23.854], [7.908, 9.906, 20.257], [7.864, 0.766, 21.763], [7.881, 7.008, 25.444], [7.876, 2.149, 20.294], [2.809, 3.459, 20.384], [2.634, 9.596, 24.338], [6.159, 8.588, 20.55], [4.435, 6.015, 21.741], [9.596, 4.839, 16.087], [6.09, 1.89, 21.99], [2.46, 1.879, 21.632], [1.123, 6.231, 17.285], [4.392, 0.513, 23.856], [2.634, 8.151, 25.866], [4.355, 0.791, 21.674], [0.869, 9.682, 20.325], [7.882, 0.514, 23.856], [0.887, 3.234, 24.043], [6.132, 8.155, 25.872], [2.638, 4.348, 24.331], [9.635, 5.71, 25.811], [6.137, 2.908, 25.858], [1.431, 0.274, 14.482], [7.917, 4.658, 20.23], [0.687, 2.202, 18.041], [6.079, 8.789, 18.374], [4.55, 7.932, 16.34], [5.7, 1.353, 15.095], [1.106, 8.864, 16.484], [10.476, 1.953, 11.894], [1.182, 7.189, 19.865], [2.772, 8.555, 18.443], [7.839, 3.859, 17.357], [10.169, 5.353, 14.551], [9.692, 1.905, 22.021], [0.885, 4.396, 20.327], [7.55, 3.003, 15.868], [1.221, 0.495, 17.772], [0.498, 0.082, 15.881], [7.825, 7.409, 20.203], [4.449, 9.006, 17.644], [7.373, 5.501, 17.202], [4.391, 0.091, 16.925], [9.38, 10.111, 15.528], [10.864, 1.782, 19.809], [1.001, 7.739, 17.991], [7.749, 7.904, 16.144], [6.531, 3.198, 18.345], [1.346, 4.419, 14.379], [9.508, 3.297, 18.288]]}, "run_times": ["melt and quench of 2 cells with the learned potential PET-MAD, 64 runs (172 atoms): 2,215 to 5,011 s each on 4 vCPUs (AMD EPYC, Intel Xeon).", "r²SCAN relaxation, 128 runs (172 atoms): 112 to 2,247 s each on 16 vCPUs (AMD EPYC, Intel Xeon).", "HSE06 single point, 4 runs (172 atoms): 556 to 752 s each on 16 vCPUs (AMD EPYC, Intel Xeon)."]}